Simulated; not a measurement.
{"formula": "La5Ga4", "space_group": "C2/m", "property": "orbital make-up of the electronic states", "method": {"name": "r²SCAN, with Löwdin's projections of the states", "program": "our DFT code", "known_error": "In our tests on 61 crystals, our DFT code and VASP agreed within 0.05 eV on a centre and 1 point on a share nine times in ten, but another choice of orbitals often changes a share by 10 to 60% of itself, and typically moves a centre by 0.1 eV, or by 0.3 for an early metal's d and 0.7 for a metal's p."}, "notes": ["Our DFT code projects the states on free atoms' orbitals, made orthogonal by Löwdin's method, and our own script averages over energy, so counts and shares are approximate.", "A shell's centre is the mean energy of the middle 80% of its filled states, over all its element's atoms, and its marks are the means around their 10% and 90% points. Its count includes its share of the bonds, so a formally empty shell has one too.", "Energies are from the Fermi level, and states are counted down to −12 eV, or −17 for La 5d, Ga 4s and Ga 4p. A shell may have gaps between its marks, so its centre is a mean and needn't be a level. Weight in a distant band can pull a mark far out, and the centre too.", "Densities of states are of both spins, and are converged to about 5%, except beside narrow peaks and in dips. Those at the Fermi level are averaged over about 0.1 eV, so beside a steep edge they take in its tail.", "The rest of the states lies in shells that aren't named, such as most elements' outer s, or in no orbital, as between the atoms. Most metals' empty p shells aren't projected on, so their neighbours' counts and shares take in part of that weight.", "The d shell of La is wide enough to take in part of the neighbours' states, so its weight in the filled states and at the Fermi level can be too high.", "The f shell of La is empty in the free atom, so its count is mixed in from other states, and its weight in the filled states and at the Fermi level depends much on the projection."], "structure": {"cell": {"a": 11.287, "b": 4.745, "c": 10.74, "beta": 116.43}, "sites": [["La", "2a", 0, 0, 0], ["La", "4i", 0.1117, 0, 0.4089], ["La", "4i", 0.242, 0, 0.8305], ["Ga", "4i", 0.3923, 0, 0.3802], ["Ga", "4i", 0.459, 0, 0.1765]], "relaxed_in": "r²SCAN", "starting_structure": "a calculated one from the Alexandria database"}, "values": {"filled_shells": {"La 5d": {"electrons_per_atom": 2.1, "centre_eV": -1.3, "lower_mark_eV": -5.0, "upper_mark_eV": -0.2}, "La 4f": {"electrons_per_atom": 0.1, "centre_eV": -0.86, "lower_mark_eV": -3.4, "upper_mark_eV": -0.2}, "Ga 4s": {"electrons_per_atom": 1.1, "centre_eV": -5.82, "lower_mark_eV": -7.4, "upper_mark_eV": -3.5}, "Ga 4p": {"electrons_per_atom": 2.1, "centre_eV": -1.43, "lower_mark_eV": -4.6, "upper_mark_eV": -0.3}}, "states_at_the_fermi_level_per_eV_per_atom": 0.75, "mean_states_per_eV_per_atom_in_ranges_from_the_fermi_level": {"−1.5 to 0 eV": 1.03, "−0.3 to 0 eV": 0.93, "0 to 0.3 eV": 0.74, "0 to 1.5 eV": 0.91}, "shares_at_the_fermi_level_percent": {"La 5d": 65, "Ga 4p": 22, "La 4f": 6, "Ga 4s": 1, "the rest": 6}, "states_at_the_fermi_level_per_eV_per_atom_of_its_element": {"La 5d": 0.88, "La 4f": 0.081, "Ga 4s": 0.021, "Ga 4p": 0.37}}, "ground_state": {"method": "r²SCAN", "program": "our DFT code", "energy_above_hull_meV_per_atom": 28, "magnetic_order": "none"}, "notes_on_the_results": {"notes": ["Within 1.5 eV of the Fermi level the density of states, per eV and atom and averaged over about 0.1 eV, is highest (1.34) at the upper end of that range. Within 1.5 eV of the Fermi level it is lowest (0.68) at +0.15 eV."]}, "run_times": {"this_property": ["Our DFT code, r²SCAN single point with density of states (9 atoms, 9×9×9 k-mesh, 16×16×16 k-mesh for the density of states): 1.8 min on 16 vCPUs (AMD EPYC)."]}}